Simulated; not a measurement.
{"formula": "TlHSO4", "space_group": "P2_1/m", "property": "effective masses", "method": {"name": "r²SCAN without spin–orbit coupling or phonons, as the bare bands' conductivity masses, averaged over each edge's carriers at 300 K", "program": "The DFT code and BoltzTraP2 26.3.1", "known_error": "Without spin–orbit coupling, masses in compounds of Tl, Pb, Bi, Po or At can be far off, and in our tests on two lead chalcogenides were about four times the measured ones or more."}, "notes": ["A carrier's mass is the harmonic mean over directions.", "The distance to the next band is the least at one k-point, among the states within 0.1 eV of the edge.", "Spin–orbit coupling on its heavy atoms can change the masses markedly.", "Coordinates of k are in the reciprocal axes of the conventional cell.", "The remaining notes are on the crystal's structure and ground state.", "The gap in r²SCAN is typically 20 to 30% too narrow, by our tests.", "With spin–orbit coupling a gap in r²SCAN is usually too narrow, so it needn't be nearer the real one than the gap without."], "values": {"electron_mass_mₑ": 0.63, "electron_masses_by_direction_mₑ": {"at 10° from the normal to the ab plane": 0.55, "along b": 0.64, "at 10° from a": 0.73}, "electron_density_of_states_mass_mₑ": 1.0, "effective_density_of_conduction_states_at_300_K_per_cm3": 2.5e+19, "conduction_bottom_at": "near k = (0, 0.43, 0.5)", "distance_to_the_next_conduction_band_eV": 0.0, "hole_mass_mₑ": 2.4, "hole_masses_by_direction_mₑ": {"at 2° from a": 2.1, "along b": 2.1, "at 2° from the normal to the ab plane": 3.4}, "hole_density_of_states_mass_mₑ": 3.8, "effective_density_of_valence_states_at_300_K_per_cm3": 1.8e+20, "valence_top_at": "near k = (0, 0.38, 0)", "distance_to_the_next_valence_band_eV": 0.0}, "structure": {"cell": {"a": 5.257, "b": 5.668, "c": 6.846, "beta": 101.34}, "sites": [["Tl", "2e", 0.4928, 0.25, 0.7085], ["H", "2a", 0, 0, 0], ["S", "2e", 0.9699, 0.25, 0.2576], ["O", "2e", 0.2532, 0.25, 0.3059], ["O", "2e", 0.842, 0.25, 0.4257], ["O", "4f", 0.1214, 0.5355, 0.8715]], "relaxed_in": "r²SCAN", "starting_structure": "a calculated one, made by putting other elements into a structure from the Materials Project or the Crystallography Open Database and relaxing it with the learned potential PET-OMat"}, "ground_state": {"method": "r²SCAN", "program": "dft", "energy_above_hull_meV_per_atom": 12, "magnetic_order": "none"}, "notes_on_the_results": {"notes": ["The remaining notes are on the crystal's structure and ground state.", "The crystal lies 12 meV per atom above another structure of this formula, one built by analogy with a form of CsHSO₄, in space group P2_1/c."]}, "run_times": {"this_property": ["r²SCAN single point with band energies, 5 runs (14 atoms, 48 k-points): from 5 s (bands at 287 k-points) to 27 s (bands at 254 k-points) on 16 vCPUs, summing to 63 s.", "r²SCAN single point with band energies, 2 runs (14 atoms, 48 k-points): 9 s (bands at 2 k-points) and 15 s (bands at 21 k-points) on 4 vCPUs (Intel Xeon).", "BoltzTraP2, band interpolation and Boltzmann transport (14 atoms, 6 bands, 600 irreducible k-points): 40 s on 4 vCPUs (AMD EPYC).", "Together these used 21 vCPU-minutes."]}}